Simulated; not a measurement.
{"formula": "Mg2Cd3Se5", "space_group": "I-4m2", "property": "point defect", "of": {"defect": "Tb on Cd's site", "site": ["Cd", "4e", 0, 0, 0.1984]}, "method": {"name": "r²SCAN+rVV10 supercell at one k-point, searched from several starting structures in PBEsol, corrected for its size, and set against HSE06's band edges, with the 4f electrons of Tb held in the core, as many as Tb³⁺ has", "program": "VASP 6.6.1, with our DFT code for the band edges and the permittivity, and pydefect 0.10.1 for the correction", "known_error": "This sort of defect wasn't checked systematically, but donors' levels deeper than 0.1 eV were 0.4 eV from measured ones on average, and anion vacancies' 0.6 eV; any level at which the 4f shell of Tb gains or loses an electron is missing, and so is any charge that needs one; formation energies were 0.5 eV off for Schottky and Frenkel pairs, nearly all in halides, and a like calculation of neutral oxygen vacancies was 0.8 eV off."}, "notes": ["Only the nearest neighbours are listed, so longer bonds may be left out.", "The remaining notes are on the crystal's structure and ground state.", "The gap in r²SCAN+rVV10 is typically 20 to 30% too narrow, by our tests."], "caution": "Some of these results are doubtful; see the notes after them.", "structure": {"cell": {"a": 4.272, "c": 30.034}, "sites": [["Mg", "4e", 0, 0, 0.4008], ["Cd", "2a", 0, 0, 0], ["Cd", "4e", 0, 0, 0.1984], ["Se", "2c", 0, 0.5, 0.25], ["Se", "4f", 0, 0.5, 0.0518], ["Se", "4f", 0, 0.5, 0.6466]], "relaxed_in": "r²SCAN+rVV10", "starting_structure": "a calculated one, made by putting other elements into a structure from the Materials Project or the Crystallography Open Database and relaxing it with the learned potential PET-OMat"}, "values": {"host_band_gap_eV": 2.25, "stable_charges": [1, 0], "transition_levels": [{"charges": "+1/0", "above_valence_band_eV": 2.22, "below_conduction_band_eV": 0.03, "kind": "shallow donor"}], "formation_energy_with_fermi_level_at_valence_band_top_eV": {"+1": -0.58, "0": 1.65}, "formation_energy_with_fermi_level_in_mid_gap_eV": 0.55, "growth_for_these_energies": {"favours_the_defect": "most", "chemical_potentials_from_elements_at_0_K_eV": {"Tb": -3.35, "Cd": 0.0}, "in_equilibrium_with": ["the phases into which the crystal would decompose, in its place", "elemental Cd", "solid CdSe from the Materials Project", "solid Tb₂Se₃ from the Materials Project"]}}, "ground_state": {"method": "r²SCAN+rVV10", "program": "our DFT code", "energy_above_hull_meV_per_atom": 12, "magnetic_order": "none"}, "notes_on_the_results": {"notes": ["Charges from +1 to −1 were calculated, in a supercell of 50 atoms whose images lie 9.6 Å apart. There, at one mean-value k-point, away from Γ, VASP relaxed ten defect structures with PBEsol, and then, with r²SCAN+rVV10, the best at each charge that the defect held. A relaxation stops, often at its first step in the second functional, once it is predicted to gain under 4 meV more in the first or 8 meV in the second, and that gain is counted. One that runs out of steps may have up to 50 meV left. The size correction (after Kumagai and Oba) uses a static permittivity of 8.2 to 8.4 by axis. Of two sites it is on the one that is lowest at a charge of +1, by 0.03 eV in PBEsol. Its other charges were started only there, and on another site its levels may differ.", "Aligned by the mean electrostatic potential, HSE06's valence-band top lies 0.30 eV below r²SCAN+rVV10's, and its conduction-band bottom 0.19 eV above r²SCAN+rVV10's, whose gap is 1.77 eV with the supercell's settings. Unless it is said below, a deep level stays put while those edges move, so its depth changes by that edge's shift.", "The level (+1/0) is shallow: no deeper state of its electron was found by a search that began in PBEsol, and a hydrogen-like model with a calculated band mass of 0.16 free-electron masses binds it by roughly 0.032 eV.", "At a charge of +1, it has 4 Se at 2.73 Å, where Cd had 4 Se at 2.64 Å.", "These energies put the crystal 12 meV per atom above its competing phases of other formulas, which is within the functional's error, so it is taken as level with them, which narrows the chemical potentials' range or fixes them.", "The 4f electrons of Tb are held in the core, so any band edge, level or trapping that they would bring is left out. At a charge of −1 the extra electrons spread widely from each of the search's usual starting structures that settled in PBEsol, whose conduction band lies too low. So three distorted starting structures were relaxed again at a k-point where that band lies 0.79 eV higher. The lowest structure that kept those electrons localised was relaxed in r²SCAN+rVV10 at the usual k-point, and kept them there too.", "With the Fermi level at the valence-band top, the formation energy is 4.96 eV at a charge of −1. By these runs that charge is never stable, and in a larger cell the defect may not keep it.", "With the Fermi level less than 0.58 eV above the valence-band top its energy is below zero, so it would form until it had pushed the Fermi level back."]}, "run_times": {"this_property": ["Our DFT code, r²SCAN single point, 2 runs (10 atoms): 13 s (49 k-points) and 19 s (144 k-points) on 4 vCPUs (AMD EPYC).", "Our DFT code, r²SCAN single point with band energies, 2 runs (10 atoms, 49 k-points): 12 s (bands at 3 k-points) and 20 s (bands at 33 k-points) on 4 vCPUs (AMD EPYC).", "Our DFT code, HSE06 single point (10 atoms, 49 k-points): 53 s on 16 vCPUs (AMD EPYC).", "Our DFT code, r²SCAN single point with band energies (10 atoms, 81 k-points, bands at 4 k-points): 10 s on 4 vCPUs (Intel Xeon 6975P-C).", "Our DFT code, r²SCAN DFPT Γ-point phonons, permittivity and Born charges with their ground state (10 atoms, 81 k-points, further k-points of its own for the field's response): 3.2 min on 4 vCPUs (Intel Xeon 6975P-C).", "pydefect, finite-size charge corrections, 10 runs: 2 to 3 s each on 4 vCPUs (AMD EPYC), summing to 21 s.", "Its runs, timed or not, include those on the perfect crystal, and any on an element, but not those behind its hull of competing phases."]}}